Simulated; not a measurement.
{"formula": "SiSe2", "space_group": "P2_1/c", "property": "point defect", "of": {"defect": "Se vacancy", "site": ["Se", "4e", 0.4929, 0.1918, 0.7288]}, "method": {"name": "r²SCAN+rVV10 supercell at one k-point, searched from several starting structures in PBEsol, corrected for its size, and set against HSE06's band edges", "program": "VASP 6.6.1, with our DFT code for the band edges and the permittivity, and pydefect 0.10.1 for the correction", "known_error": "Seven anion vacancies' levels were 0.6 eV from measured ones on average; formation energies were 0.5 eV off for Schottky and Frenkel pairs, nearly all in halides, and a like calculation of neutral oxygen vacancies was 0.8 eV off."}, "notes": ["Charges from +2 to −2 were calculated, in a supercell of 72 atoms whose images lie 9.6 Å apart. There, at one mean-value k-point, away from Γ, VASP relaxed 15 defect structures with PBEsol, and then, with r²SCAN+rVV10, the best at each charge that the defect held. A relaxation stops, often at its first step in the second functional, once it is predicted to gain under 4 meV more in the first or 8 meV in the second, and that gain is counted. One that runs out of steps may have up to 50 meV left. The size correction (after Kumagai and Oba) uses a static permittivity of 5.0 to 7.2 by axis. Of three sites it is on the one that is lowest at a charge of +2, by 0.40 and 0.45 eV in PBEsol. Its other charges were started only there, and on another site its levels may differ. Of the four sites that Se has, only three were calculated.", "The remaining notes are on the crystal's structure and ground state.", "The gap in r²SCAN+rVV10 is typically 20 to 30% too narrow, by our tests."], "caution": "Some of these results are doubtful; see the notes after them.", "values": {"host_band_gap_eV": 3.24, "stable_charges": [2, 0, -1, -2], "transition_levels": [{"charges": "+2/0", "above_valence_band_eV": 0.22, "below_conduction_band_eV": 3.02}, {"charges": "0/-1", "above_valence_band_eV": 2.65, "below_conduction_band_eV": 0.6}, {"charges": "-1/-2", "above_valence_band_eV": 3.0, "below_conduction_band_eV": 0.24}], "formation_energy_with_fermi_level_at_valence_band_top_eV": {"+2": 0.83, "+1": 2.04, "0": 1.28, "-1": 3.92, "-2": 6.93}, "formation_energy_with_fermi_level_in_mid_gap_eV": 1.28, "growth_for_these_energies": {"favours_the_defect": "most", "chemical_potentials_from_elements_at_0_K_eV": {"Se": -0.75}, "in_equilibrium_with": ["elemental Si"]}, "opposite_growth": {"chemical_potentials_from_elements_at_0_K_eV": {"Se": 0.0}, "in_equilibrium_with": ["elemental Se"], "adds_to_formation_energy_eV": 0.75}, "unpaired_electrons": {"+2": 0, "0": 0, "-1": 1, "-2": 0}, "capture_of_a_carrier": {"charge_before": -1, "captures": "hole", "zero_phonon_line_eV": 2.65, "relaxation_energy_eV": 0.7, "mean_phonon_energy_meV": 28, "huang_rhys_factor": null, "classical_barrier_to_nonradiative_capture_eV": 1.35, "emission_peak_if_radiative_eV": 1.94, "emission_width_at_300_K_eV": 0.47}}, "structure": {"cell": {"a": 6.302, "b": 16.984, "c": 6.173, "beta": 100.23}, "sites": [["Si", "4e", 0.1231, 0.0644, 0.1221], ["Si", "4e", 0.3649, 0.1951, 0.3578], ["Se", "4e", 0.0084, 0.0488, 0.7524], ["Se", "4e", -0.0024, 0.6809, 0.2584], ["Se", "4e", 0.4929, 0.1918, 0.7288], ["Se", "4e", 0.4856, 0.0778, 0.2434]], "relaxed_in": "r²SCAN+rVV10", "starting_structure": "a calculated one from the Materials Cloud three-dimensional crystals database, as copied in the data set Massive Atomic Diversity"}, "ground_state": {"method": "r²SCAN+rVV10", "program": "our DFT code", "energy_above_hull_meV_per_atom": 0, "magnetic_order": "none"}, "notes_on_the_results": {"notes": ["Aligned by the mean electrostatic potential, HSE06's valence-band top lies 0.34 eV below r²SCAN+rVV10's, and its conduction-band bottom 0.26 eV above r²SCAN+rVV10's, whose gap is 2.64 eV with the supercell's settings. Unless it is said below, a deep level stays put while those edges move, so its depth changes by that edge's shift.", "The level (+2/0) takes more than one electron at once (negative U), and there the charge +1 lies 0.99 eV higher.", "At a charge of +2, its 2 nearest Si (at first 2.29 Å away) move about 0.75 Å outwards. At a charge of 0, its 2 nearest Si (at first 2.29 Å away) move about 0.3 Å inwards. At a charge of −1, with one unpaired electron and 74% of the atoms' spin on two Si and one Se, its 2 nearest Si (at first 2.29 Å away) move by 0.2 to 0.5 Å inwards. At a charge of −2, its 2 nearest Si (at first 2.29 Å away) move by up to 0.7 Å inwards.", "At a charge of −1 the defect can capture a hole from the valence-band top, which frees 2.65 eV. The atoms then move, by 8.9 amu^½ Å in mass-weighted distance, and give 0.70 eV to phonons, so the emission peaks at 1.94 eV. Of that relaxation, 0.04 eV is the correction for the cell's size, mostly for the ions' polarisation beyond it. The motion and its forces are only those within the cell. By the forces that set off that motion, the phonons' mean energy is 28 meV, and so the Huang–Rhys factor is 25. That makes the band 0.33 eV wide at half its height in the cold, and 0.47 eV at 300 K. The two states' parabolas cross 1.3 eV up, which is the classical barrier to capture without light. Any error in HSE06's gap passes into these energies. Stiff modes rule the phonons' mean energy, and far softer ones the atoms' motion, so that Huang–Rhys factor can't be trusted. In our tests in GaN, this method's emission peaks were 0.15 to 0.9 eV too low.", "That near the valence-band top, and at so high a charge, (+2/0) may not lie in the gap at all, given the error of the correction for the cell's size. That near the conduction-band bottom, and at so high a charge, (−1/−2) may not lie in the gap at all, given the error of the correction for the cell's size.", "The level (+2/0) lies inside r²SCAN's own valence band, and would leave the gap if it moved with that edge to HSE06's. The level (−1/−2) lies inside r²SCAN's own conduction band, and would leave the gap if it moved with that edge to HSE06's. HSE06 often makes so wide a gap too narrow, by a few tenths of an eV or, in the widest, by over 2 eV, so levels may lie further from one edge or both than is given, and one just inside the true gap may be missed. The edges' error also passes into the formation energies of charged states, and of those with a shallow or localised carrier."]}, "run_times": {"this_property": ["Our DFT code, r²SCAN single point, 2 runs (24 atoms): 21 s (16 k-points) and 58 s (64 k-points) on 4 vCPUs (Intel Xeon 6975P-C).", "Our DFT code, r²SCAN single point with band energies, 4 runs (24 atoms): from 17 s (30 k-points, bands at 4 k-points) to 80 s (16 k-points, bands at 30 k-points) on 4 vCPUs, summing to 3.1 min.", "Our DFT code, HSE06 single point with band energies (24 atoms, 16 k-points, bands at 2 k-points): 3.0 min on 32 vCPUs (AMD EPYC).", "Our DFT code, r²SCAN DFPT Γ-point phonons, permittivity and Born charges with their ground state (24 atoms, 30 k-points, further k-points of its own for the field's response): 8 s on one H100 GPU.", "pydefect, finite-size charge corrections, 17 runs: 2 to 4 s each on 4 vCPUs, summing to 45 s.", "Its runs, timed or not, include those on the perfect crystal, and any on an element, but not those behind its hull of competing phases."]}}